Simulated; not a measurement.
{"property": "XPS core-level shifts at a defect", "host": "zinc-blende GaAs", "formula": "GaAs", "space_group": "F-43m", "defect": "Mg on a site of Ga next to an interstitial H", "symbol": "Mg_Ga–H_i(0)", "charge": 0, "series": ["Core-level shifts of Mg in zinc-blende GaAs", "Core-level shifts of the host's atoms around a guest on a site of Ga next to an interstitial H in zinc-blende GaAs"], "method": "Every value is calculated by DFT, and not measured, in the plane-wave PAW program VASP 6.6.1. The cell has 216 sites, on a lattice from r²SCAN in our DFT code, with one mean-value k-point, a cutoff of 410 eV, a finer grid for the density than usual and the PAW files As_GW, Ga_GW, H and Mg_GW. The start is the lowest state of this charge in an earlier search of many sites, shapes and spins, in r²SCAN and HSE06. Its relaxation is in the meta-GGA r²SCAN, as a closed shell. That state's bonds, charges and core levels are used to choose at most three atoms, within 5.5 Å of the defect. On that structure, r²SCAN, the screened hybrid HSE06 and the GGA PBEsol give each one's binding energy as the difference of two total energies (ΔSCF), without and with a whole core hole. Its electron leaves the cell, the valence electrons relax, and the atoms and the other core electrons are held. The hole has no spin, and there is no spin–orbit coupling. Such an energy holds a constant of the PAW file, so only its shift is given, from a reference in the same supercell. Our own code aligns each cell with the perfect one by its far atoms' core levels, and takes out the potential of a charged defect's images, as Kumagai and Oba's point charges (Phys. Rev. B 89, 195205) in the crystal's calculated static permittivity. Bader charges are from critic2, with the smooth valence density summed in the whole density's basins, so they can differ from all-electron ones. The warm-ups start from neutral atoms' density, which in a charged cell draws a harmless warning from VASP's mixer (BRMIX).", "definitions": "A positive shift is to a higher binding energy. It's that between two peaks of one sample, with one Fermi level, in the limit of few defects. A defect that moves the Fermi level also moves all the peaks together, which isn't counted. A charged defect's own potential is counted, with no screening by free carriers or by a nearby defect of the other sign. The initial-state part is from the Kohn–Sham core level in the ground state, and the screening part is the rest, which is negative where the electrons screen the hole better than at the reference. The final state is the one that an SCF with a closed shell reached, and there are no satellites, widths or intensities. Few atoms lie beside a dilute defect, so a shift doesn't show that its peak could be seen. A small v is a vacancy.", "lab_check": "This method missed its lab check, whose mark was a mean miss of 25%. On 36 shifts of a host's atom with one or two known bonds changed, r²SCAN's mean miss was 0.63 eV, or 56% of the measured shifts' mean size (59% in HSE06 and 52% in PBEsol). Of the 34 that were measured at 0.3 eV or more, it gave 33 the right sign and 1 almost no shift, but it gave the smaller shift of Si–H in silicon the wrong sign. All are lines of O, C, Si, Ge or As, so no metal's line was checked, and none was measured at a lone defect in a bulk crystal. They are of the same bond at a surface, at an interface or in a film, where its strain, screening and charge differ. Our shift was too large in 13 of the 14 where our defect was charged (mostly O–H), and too small in 15 of the 22 where it was neutral. On 6 shifts between two forms of a guest, mostly in heavily doped or implanted samples, r²SCAN's mean miss was 2.55 eV (89%), with every sign right. Most of that miss is from two shifts in SiO₂ between forms of opposite charge, which it made about 2.5 times too large.", "known_error": "In our tests in r²SCAN, a cell about twice as large moved 35 shifts at 16 charged defects by a mean 0.02 eV (1.5% of their mean size) and at most 0.08, and 12 shifts at 6 neutral ones by a mean 0.04 eV (6%) and at most 0.15, at a deep defect in silicon. A cutoff of 600 eV with harder PAW files for the light elements moved 20 shifts by a mean 0.01 eV (0.7%). Like atoms' core levels in the perfect cells differ by up to 0.04 eV, and mostly by under 0.01, so a shift of under 0.1 eV means little. Searching 61 defects again, with three times the random moves, found a lower state at 7 of their 183 stable charges (4%).", "notes": ["H has no core level.", "With one k-point, atoms that should be alike beside a deep defect in silicon can differ in their places and shifts, and the most shifted of them is the one given. This host's narrow gap probably gives it the same error.", "In our test on one pair of gas molecules, the frozen core of this PAW file for Mg made the Mg 2p shift 13% larger than all-electron ΔSCF's in PySCF.", "This PAW file for As freezes the shallow 3d shell that holds the hole, which can put its shifts off, above all beside O or F. "], "lines": [{"line": "Mg 2p", "atom": "Mg1", "which": "the defect's own Mg", "neighbours_in_r²SCAN": "1 H at 1.93 Å and 3 As at 2.48 to 2.51 Å", "Bader_charge_in_r²SCAN_e": 1.52, "against": "the line of Mg_Ga(-1) in the same crystal", "shift_eV": {"r²SCAN": 0.79, "HSE06": 0.81, "PBEsol": 0.73}, "agreement_between_methods": "The three methods agree on the sign. They span 0.08 eV, or 10% of their mean size.", "parts_in_r²SCAN_eV": {"initial_state": 0.74, "screening": 0.05}, "alignment_and_images_included_in_r²SCAN_eV": 0.18, "reference_sites_in_r²SCAN": [{"neighbours": "4 As at 2.54 Å", "Bader_charge_e": 1.53}]}, {"line": "As 3d", "atom": "As3", "which": "an As that is bonded to H, and is on or near a site of its own, 1.5 Å from the nearest part of the defect", "neighbours_in_r²SCAN": "1 H at 1.52 Å and 3 Ga at 2.46 to 2.49 Å", "Bader_charge_in_r²SCAN_e": -0.23, "against": "the line of As in the perfect crystal", "shift_eV": {"r²SCAN": 0.7, "HSE06": 0.69, "PBEsol": 0.59}, "agreement_between_methods": "The three methods agree on the sign. They span 0.11 eV, or 17% of their mean size.", "parts_in_r²SCAN_eV": {"initial_state": 0.52, "screening": 0.18}, "alignment_and_images_included_in_r²SCAN_eV": 0.0, "reference_sites_in_r²SCAN": [{"neighbours": "4 Ga at 2.45 Å", "Bader_charge_e": -0.67}]}, {"line": "As 3d", "atom": "As4", "which": "of the As at and around the defect, the one with the largest negative initial-state shift, which is on or near a site of its own, 2.5 Å from the nearest part of the defect", "neighbours_in_r²SCAN": "3 Ga at 2.42 to 2.43 Å and 1 Mg at 2.48 Å", "Bader_charge_in_r²SCAN_e": -0.99, "against": "the line of As in the perfect crystal", "shift_eV": {"r²SCAN": -0.39, "HSE06": -0.39, "PBEsol": -0.36}, "agreement_between_methods": "The three methods agree on the sign. They span 0.03 eV, or 8% of their mean size.", "parts_in_r²SCAN_eV": {"initial_state": -0.49, "screening": 0.1}, "alignment_and_images_included_in_r²SCAN_eV": 0.0, "reference_sites_in_r²SCAN": [{"neighbours": "4 Ga at 2.45 Å", "Bader_charge_e": -0.67}]}], "structure_in_r²SCAN": {"shape": "One Mg lies 0.50 Å from a 4-fold site of Ga, with 1 H at 1.93 Å and 3 As at 2.48 to 2.51 Å. One H lies between the sites, with 1 As at 1.52 Å. Those two atoms are 1.93 Å apart.", "largest_force_eV_per_Å": 0.03, "triplet_above_the_closed_shell_at_this_structure_and_k_point_eV": 1.55, "nearest_and_most_shifted_atoms": {"columns": "atom, x, y and z (Å from the defect's middle), Bader charge (e), and initial-state shift (eV; As 3d, Ga 2p and Mg 2p) from its own site in the perfect crystal, or for one of the defect's own atoms from its reference. The initial-state shifts of Ga are rough here, with the d shell frozen, which has moved them by up to 0.6 eV, or more than their size", "rows": ["Mg1 -0.434 0.433 0.748 +1.52 +0.74", "H2 0.434 -0.433 -0.748 -0.37 –", "As3 1.441 -1.441 -1.265 -0.23 +0.52", "As4 1.366 1.678 1.914 -0.99 -0.49", "As5 -1.679 -1.366 1.913 -0.99 -0.49", "As6 -1.649 1.648 -1.084 -0.96 -0.45", "Ga7 2.755 0.212 -2.535 +0.66 +0.06", "Ga8 -0.213 -2.755 -2.535 +0.66 +0.06", "Ga9 2.688 -2.688 0.486 +0.66 +0.19", "Ga10 -0.130 3.037 3.270 +0.66 -0.07", "Ga11 -3.037 0.129 3.270 +0.66 -0.07", "Ga12 -3.030 3.029 0.369 +0.66 -0.07", "As13 1.237 1.601 -3.856 -0.67 +0.05", "As14 -1.601 -1.237 -3.856 -0.67 +0.05", "Ga15 -0.189 3.030 -2.438 +0.67 -0.05", "Ga16 -3.031 0.188 -2.437 +0.67 -0.05", "Ga17 2.689 0.199 3.294 +0.67 -0.08", "Ga18 -0.199 -2.689 3.294 +0.67 -0.08", "As19 4.071 -4.072 -1.008 -0.67 +0.08"]}, "references": {"Mg_Ga(-1)": "One Mg lies on a 4-fold site of Ga, with 4 As at 2.54 Å."}, "primitive_cell_Å": ["2.8340 -2.8341 0.0000", "-2.8340 0.0000 -2.8340", "2.8340 2.8341 0.0000"], "supercell_matrix": [[3, 6, 3], [3, 0, 3], [3, 0, -3]], "nearest_image_Å": 17}, "run_times": ["r²SCAN relaxation in VASP, with core levels and a triplet's single point, 2 runs (216 to 217 atoms): 1,041 to 1,097 s each on 16 vCPUs (AMD EPYC).", "r²SCAN relaxation of the perfect cell in VASP, with core levels (216 atoms): 655 s on 16 vCPUs (AMD EPYC).", "r²SCAN single point in VASP, and its Bader charges in critic2, 3 runs (216 to 217 atoms): 680 to 1,011 s each on 16 vCPUs (AMD EPYC, Intel Xeon).", "r²SCAN single points without a core hole and with each, in VASP, from a semilocal warm-up, 3 runs (216 to 217 atoms): 1,392 to 1,860 s each on 16 vCPUs (AMD EPYC, Intel Xeon).", "HSE06 single point without a core hole, in VASP, from a semilocal warm-up, 3 runs (216 to 217 atoms): 1,531 to 2,349 s each on 16 vCPUs (AMD EPYC).", "HSE06 single point with a core hole, in VASP, from a semilocal warm-up, 5 runs (216 to 217 atoms): 1,583 to 2,503 s each on 16 vCPUs (AMD EPYC, Intel Xeon).", "PBEsol single points without a core hole and with each, in VASP, from a semilocal warm-up, 3 runs (216 to 217 atoms): 564 to 680 s each on 16 vCPUs (AMD EPYC).", "PBEsol single point without a core hole, in VASP, from a semilocal warm-up (216 atoms): 140 s on 16 vCPUs (Intel Xeon)."]}